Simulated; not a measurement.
{"formula": "LaY2Pt", "space_group": "Cmcm", "property": "orbital make-up of the electronic states", "method": {"name": "r²SCAN, with Löwdin's projections of the states", "program": "our DFT code", "known_error": "In our tests on 61 crystals, our DFT code and VASP agreed within 0.05 eV on a centre and 1 point on a share nine times in ten, but another choice of orbitals often changes a share by 10 to 60% of itself, and typically moves a centre by 0.1 eV, or by 0.3 for an early metal's d and 0.7 for a metal's p."}, "notes": ["Our DFT code projects the states on free atoms' orbitals, made orthogonal by Löwdin's method, and our own script averages over energy, so counts and shares are approximate.", "A shell's centre is the mean energy of the middle 80% of its filled states, over all its element's atoms, and its marks are the means around their 10% and 90% points. Its count includes its share of the bonds, so a formally empty shell has one too.", "Energies are from the Fermi level, and states are counted down to −12 eV, or −17 for La 5d and Y 4d. A shell may have gaps between its marks, so its centre is a mean and needn't be a level. Weight in a distant band can pull a mark far out, and the centre too.", "Densities of states are of both spins, and are converged to about 5%, except beside narrow peaks and in dips. Those at the Fermi level are averaged over about 0.1 eV, so beside a steep edge they take in its tail.", "The rest of the states lies in shells that aren't named, such as most elements' outer s, or in no orbital, as between the atoms. Most metals' empty p shells aren't projected on, so their neighbours' counts and shares take in part of that weight.", "The d shells of La and Y are wide enough to take in part of the neighbours' states, so their weight in the filled states and at the Fermi level can be too high.", "The f shell of La is empty in the free atom, so its count is mixed in from other states, and its weight in the filled states and at the Fermi level depends much on the projection.", "These states are calculated without spin–orbit coupling, which would split Pt 5d."], "caution": "The crystal's structure or ground state is in some doubt; see the notes after the results.", "values": {"filled_shells": {"La 5d": {"electrons_per_atom": 2.4, "centre_eV": -1.43, "lower_mark_eV": -4.0, "upper_mark_eV": -0.2}, "La 4f": {"electrons_per_atom": 0.1, "centre_eV": -1.46, "lower_mark_eV": -3.8, "upper_mark_eV": -0.1}, "Y 4d": {"electrons_per_atom": 1.9, "centre_eV": -1.6, "lower_mark_eV": -4.0, "upper_mark_eV": -0.2}, "Pt 5d": {"electrons_per_atom": 8.9, "centre_eV": -3.69, "lower_mark_eV": -4.1, "upper_mark_eV": -3.1}}, "states_at_the_fermi_level_per_eV_per_atom": 0.89, "mean_states_per_eV_per_atom_in_ranges_from_the_fermi_level": {"−1.5 to 0 eV": 0.82, "−0.3 to 0 eV": 1.05, "0 to 0.3 eV": 0.95, "0 to 1.5 eV": 1.22}, "shares_at_the_fermi_level_percent": {"Y 4d": 50, "La 5d": 27, "Pt 5d": 4, "La 4f": 3, "the rest": 17}, "states_at_the_fermi_level_per_eV_per_atom_of_its_element": {"La 5d": 0.98, "La 4f": 0.094, "Y 4d": 0.89, "Pt 5d": 0.13}}, "structure": {"cell": {"a": 3.84, "b": 12.71, "c": 9.685}, "sites": [["La", "4c", 0, 0.0757, 0.25], ["Y", "8f", 0, 0.3573, 0.0679], ["Pt", "4c", 0, 0.7599, 0.25]], "relaxed_in": "r²SCAN", "starting_structure": "a calculated one from the Alexandria database"}, "ground_state": {"method": "r²SCAN", "program": "our DFT code", "energy_above_hull_meV_per_atom": 53, "magnetic_order": "ferromagnetic", "kind_of_order_is_decided_in_this_method": false}, "notes_on_the_results": {"notes": ["Within 1.5 eV of the Fermi level the density of states, per eV and atom and averaged over about 0.1 eV, is highest (1.39) at the upper end of that range. Within 1.5 eV of the Fermi level it is lowest (0.44) at −1.35 eV.", "The remaining notes are on the crystal's structure and ground state.", "Another structure of this formula, one from Alexandria in space group Pnma, lies 30 meV per atom below the crystal.", "The magnetic order is undecided, since a rougher run with opposed spins, which are slight within the atomic spheres, ended near or below parallel spins and wasn't followed up. DFT often gives a metal weak moments that the real one lacks, so this one's may not be real."]}, "run_times": {"this_property": ["Our DFT code, r²SCAN single point with density of states (8 atoms, 400 k-points, 2,268-point k-mesh for the density of states, spin-polarised): 69 s on 16 vCPUs (AMD EPYC)."]}}